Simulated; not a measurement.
{"formula": "Sr2Pt3AuAl4", "space_group": "P-4m2", "property": "relaxed structure and formation energy", "method": {"name": "r²SCAN", "program": "our DFT code", "known_error": "On alloys and other crystals with few anions or none in our tests, it missed measured formation enthalpies by 0.05 eV per atom and volumes by 1.5% on average. Its competing phases and elements may have used any of our builds. Put on one zero, their energies agreed within 0.13 meV per atom in nine of ten, but about one magnetic run in fifty ended in another state."}, "notes": ["A learned potential took the relaxation's first steps, and DFT finished it. No distortion of lower symmetry was looked for, except any that an order of spins or orbitals brings, so the crystal may be unstable against one.", "The values with spin–orbit coupling rest on a further run, with no atom moved. All the others leave it out. In our tests on six compounds, our DFT code and VASP differed by 0.01 eV per atom on average in the coupling's effect on the formation energy.", "The hull is built from a list of measured and predicted phases of these elements, in the same method. Most of those were relaxed by a learned potential and then loosely by DFT, which in a few left the potential's cell as it was.", "In our tests the cohesive energies of 22 transition metals missed by 0.4 eV per atom on average, and a compound carries its elements' errors in proportion.", "The states at the Fermi level are averaged over about 0.1 eV.", "A label such as Pt1 counts that element's sites, in the structure's order.", "The formation energy is relative to fcc Sr (ferromagnetic in r²SCAN, unlike the real metal; the moments lower that metal by about 8 meV per Sr atom), fcc Pt, fcc Au and fcc Al.", "Our list of phases has no other structure of this formula, so none was compared."], "structure": {"cell": {"a": 4.462, "c": 10.115}, "sites": [["Sr", "2g", 0, 0.5, 0.2469], ["Pt", "1a", 0, 0, 0], ["Pt", "2g", 0, 0.5, 0.6257], ["Au", "1b", 0.5, 0.5, 0], ["Al", "1c", 0.5, 0.5, 0.5], ["Al", "1d", 0, 0, 0.5], ["Al", "2g", 0, 0.5, 0.8754]], "relaxed_in": "r²SCAN", "before_relaxation": {"source": "a calculated one from the Alexandria database", "space_group": "P-4m2", "cell": {"a": 4.514, "c": 10.076}, "sites": [["Sr", "2g", 0, 0.5, 0.2467], ["Pt", "1a", 0, 0, 0], ["Pt", "2g", 0, 0.5, 0.624], ["Au", "1b", 0.5, 0.5, 0], ["Al", "1c", 0.5, 0.5, 0.5], ["Al", "1d", 0, 0, 0.5], ["Al", "2g", 0, 0.5, 0.8753]]}}, "values": {"formation_energy_eV_per_atom": -0.961, "energy_above_hull_meV_per_atom": 45, "cohesive_energy_eV_per_atom": 4.8, "band_gap_eV": 0.0, "states_at_fermi_level_per_eV_per_atom": 0.5, "unenhanced_sommerfeld_coefficient_mJ_per_K2_per_mol_of_atoms": 1.17, "density_g_per_cm3": 8.79, "volume_Å3_per_atom": 20.14, "magnetic_order": "none", "formation_energy_with_spin_orbit_eV_per_atom": -0.951, "band_gap_with_spin_orbit_eV": 0.0, "states_at_fermi_level_with_spin_orbit_per_eV_per_atom": 0.49, "dimensions_of_bonding": 3, "is_polar": false, "nearest_neighbours_Å": {"Pt–Al": 2.53, "Au–Al": 2.56, "Sr–Pt": 3.35}, "neighbours": {"Sr": "6 Pt (2 at 3.35 and 4 at 3.41 Å), 2 Au at 3.35 Å and 8 Al (4 at 3.39 and 4 at 3.40 Å)", "Pt1": "4 Al at 2.56 Å, 4 Au at 3.15 Å and 4 Sr at 3.35 Å [distorted cuboctahedron]", "Pt2": "5 Al (1 at 2.53 and 4 at 2.57 Å) and 4 Sr at 3.41 Å", "Au": "4 Al at 2.56 Å, 4 Pt at 3.15 Å and 4 Sr at 3.35 Å [distorted cuboctahedron]", "Al1 and Al2": "4 Pt at 2.57 Å, 4 Al at 3.15 Å and 4 Sr at 3.40 Å", "Al3": "3 Pt (1 at 2.53 and 2 at 2.56 Å), 2 Au at 2.56 Å and 4 Sr at 3.39 Å"}, "lowest_mixture_of_other_formulas": [{"formula": "SrPt2Al2", "space_group": "I4/mmm", "share_of_atoms": 0.333, "formation_energy_eV_per_atom": -1.071, "structure_is_from": "OQMD"}, {"formula": "SrPt3Al5", "space_group": "Pnma", "share_of_atoms": 0.3, "formation_energy_eV_per_atom": -1.017, "structure_is_by_analogy": true}, {"formula": "SrAu", "space_group": "P2_1/m", "share_of_atoms": 0.2, "formation_energy_eV_per_atom": -0.822, "structure_is_from": "the Materials Project"}, {"formula": "Pt2Al3", "space_group": "P-3m1", "share_of_atoms": 0.167, "formation_energy_eV_per_atom": -1.083, "structure_is_from": "the Materials Project"}], "energy_above_that_mixture_meV_per_atom": 45}, "notes_on_the_results": {"notes": ["No lower state came from starting with parallel spins."]}, "run_times": {"relaxation_and_ground_state": ["The learned potential PET-MAD, first guess at the structure, which DFT may not use (10 atoms): 14 s on 4 vCPUs (AMD EPYC).", "Our DFT code, r²SCAN single point, 5 runs (10 atoms): from 16 s (192 k-points, light settings) to 30 s (432 k-points) on 4 vCPUs (AMD EPYC), summing to 1.9 min.", "Our DFT code, r²SCAN relaxation, 2 runs (10 atoms, 5 steps): 11 s (196 k-points) and 17 s (432 k-points) on 16 vCPUs (AMD EPYC).", "Our DFT code, r²SCAN single point with band energies (10 atoms, 256 k-points, bands at 115 k-points): 10 s on 16 vCPUs (AMD EPYC).", "Our DFT code, r²SCAN single point with density of states (10 atoms, 147 k-points, 1,176-point k-mesh for the density of states): 13 s on 16 vCPUs (AMD EPYC).", "Our DFT code, r²SCAN+SOC single point with density of states (10 atoms, 147 k-points, 1,176-point k-mesh for the density of states): 37 s on 16 vCPUs (AMD EPYC).", "Together these used 32 vCPU-minutes."]}}